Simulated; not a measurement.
{"formula": "CsNa2Y2(BO3)(PO4)2", "space_group": "Cmcm", "property": "orbital make-up of the electronic states", "method": {"name": "r²SCAN, with Löwdin's projections of the states", "program": "our DFT code", "known_error": "In our tests on 61 crystals, our DFT code and VASP agreed within 0.05 eV on a centre and 1 point on a share nine times in ten, but another choice of orbitals often changes a share by 10 to 60% of itself, and typically moves a centre by 0.1 eV, or by 0.3 for an early metal's d and 0.7 for a metal's p."}, "notes": ["Our DFT code projects the states on free atoms' orbitals, made orthogonal by Löwdin's method, and our own script averages over energy, so counts and shares are approximate.", "A shell's centre is the mean energy of the middle 80% of its filled states, over all its element's atoms, and its marks are the means around their 10% and 90% points. Its count includes its share of the bonds, so a formally empty shell has one too.", "What a shell has below the lowest energy that is counted, as in the 2s bands of N, O and F, is left out, so its count can be short.", "Energies are from the valence-band top, and states are counted down to −12 eV, or −17 for Cs 5p. A shell may have gaps between its marks, so its centre is a mean and needn't be a level. Weight in a distant band can pull a mark far out, and the centre too.", "The shares of the highest filled and the lowest empty state are means over any states that are degenerate with them. Those within 0.3 eV can differ, since a flatter band nearby can outweigh that state.", "The empty d shell of Cs isn't projected on, so the other atoms' shares take in part of that weight.", "The d shell of Y is wide enough to take in part of the neighbours' states, so its weight in the filled states can be too high.", "These states are calculated without spin–orbit coupling, which would split Cs 5p.", "The remaining notes are on the crystal's structure and ground state.", "The gap in r²SCAN is typically 20 to 30% too narrow, by our tests."], "caution": "Some of these results are doubtful; see the notes after them.", "values": {"filled_shells": {"Cs 5p": {"electrons_per_atom": 6.0, "centre_eV": -6.42, "lower_mark_eV": -6.5, "upper_mark_eV": -5.9}, "Y 4d": {"electrons_per_atom": 1.2, "centre_eV": -2.83, "lower_mark_eV": -5.5, "upper_mark_eV": -0.7}, "B 2p": {"electrons_per_atom": 1.0, "centre_eV": -3.73, "lower_mark_eV": -4.9, "upper_mark_eV": -2.9}, "P 3p": {"electrons_per_atom": 1.0, "centre_eV": -4.6, "lower_mark_eV": -5.1, "upper_mark_eV": -3.2}, "O 2p": {"electrons_per_atom": 5.0, "centre_eV": -2.22, "lower_mark_eV": -5.1, "upper_mark_eV": -0.3}}, "shares_within_0.3_eV_of_the_valence_band_top_percent": {"O 2p": 97, "Y 4d": 1, "the rest": 2}, "shares_within_0.3_eV_of_the_conduction_band_bottom_percent": {"O 2p": 2, "Y 4d": 1, "the rest": 97}, "shares_of_the_highest_filled_state_percent": {"O 2p": 97, "Y 4d": 1, "the rest": 1}, "shares_of_the_lowest_empty_state_percent": {"the rest": 99}}, "structure": {"cell": {"a": 6.96, "b": 14.947, "c": 10.614}, "sites": [["Cs", "4c", 0, 0.0186, 0.25], ["Na", "8g", 0.2422, 0.2594, 0.25], ["Y", "8f", 0, 0.3812, 0.0301], ["B", "4c", 0, 0.4827, 0.25], ["P", "8f", 0, 0.1839, 0.525], ["O", "4c", 0, 0.3896, 0.25], ["O", "8f", 0, 0.2244, 0.1084], ["O", "8f", 0, 0.266, 0.6143], ["O", "8f", 0, 0.4765, 0.6341], ["O", "16h", 0.1792, 0.1266, 0.5498]], "relaxed_in": "r²SCAN", "starting_structure": "a calculated one from the Open Quantum Materials Database"}, "ground_state": {"method": "r²SCAN", "program": "our DFT code", "energy_above_hull_meV_per_atom": 0, "magnetic_order": "none"}, "notes_on_the_results": {"notes": ["The highest energy at which Cs 5p holds most of the states is −6.28 eV, and the next band begins 0.55 eV above that.", "The rest of the states lies in shells that aren't named, such as most elements' outer s, or in no orbital, as between the atoms. At the conduction-band bottom it is so large that the named shells are a poor description. Most metals' empty p shells aren't projected on, so their neighbours' counts and shares take in part of that weight."]}, "run_times": {"this_property": ["Our DFT code, r²SCAN single point with density of states (38 atoms, 48 k-points, 486-point k-mesh for the density of states): 2.1 min on 16 vCPUs (Intel Xeon)."]}}